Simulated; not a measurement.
{"formula": "Zr5BiP2", "space_group": "I4/mcm", "property": "relaxed structure and formation energy", "method": {"name": "r²SCAN", "program": "our DFT code", "known_error": "On compounds other than oxides and halides in our tests, it missed measured formation enthalpies by 0.06 eV per atom and volumes by 1.6% on average. Its competing phases and elements may have used any of our builds. Put on one zero, their energies agreed within 0.13 meV per atom in nine of ten, but about one magnetic run in fifty ended in another state."}, "notes": ["A learned potential took the relaxation's first steps, and DFT finished it. No distortion of lower symmetry was looked for, except any that an order of spins or orbitals brings, so the crystal may be unstable against one.", "The values with spin–orbit coupling rest on a further run, with no atom moved. All the others leave it out. In our tests on six compounds, our DFT code and VASP differed by 0.01 eV per atom on average in the coupling's effect on the formation energy.", "The hull is built from a list of measured and predicted phases of these elements, in the same method. Most of those were relaxed by a learned potential and then loosely by DFT, which in a few left the potential's cell as it was.", "In our tests the cohesive energies of 22 transition metals missed by 0.4 eV per atom on average, and a compound carries its elements' errors in proportion.", "Without spin–orbit coupling, which lowers free atoms of Tl, Pb, Bi and Po, the cohesive energy is too high.", "The states at the Fermi level are averaged over about 0.1 eV.", "A label such as Zr1 counts that element's sites, in the structure's order.", "Our list of phases has no other structure of this formula, so none was compared."], "values": {"formation_energy_eV_per_atom": -1.068, "energy_above_hull_meV_per_atom": 0, "cohesive_energy_eV_per_atom": 5.76, "band_gap_eV": 0.0, "states_at_fermi_level_per_eV_per_atom": 0.48, "unenhanced_sommerfeld_coefficient_mJ_per_K2_per_mol_of_atoms": 1.12, "density_g_per_cm3": 7.57, "volume_Å3_per_atom": 19.94, "magnetic_order": "none", "formation_energy_with_spin_orbit_eV_per_atom": -1.055, "band_gap_with_spin_orbit_eV": 0.0, "states_at_fermi_level_with_spin_orbit_per_eV_per_atom": 0.48, "dimensions_of_bonding": 3, "is_polar": false, "nearest_neighbours_Å": {"Zr–P": 2.65, "Zr–Bi": 3.04}, "neighbours": {"Zr1": "4 P at 2.72 Å, 2 Bi at 3.18 Å and 8 Zr at 3.19 Å", "Zr2": "3 P (1 at 2.65 and 2 at 2.74 Å), 2 Bi at 3.04 Å and 11 Zr at 3.13 to 3.78 Å", "Bi": "10 Zr (8 at 3.04 and 2 at 3.18 Å)", "P": "8 Zr (2 at 2.65, 2 at 2.72 and 4 at 2.74 Å) and 1 P at 2.88 Å"}, "lowest_mixture_of_other_formulas": [{"formula": "Zr7P4", "space_group": "C2/m", "share_of_atoms": 0.458, "formation_energy_eV_per_atom": -1.286, "structure_is_from": "the Materials Project"}, {"formula": "Zr6Bi2P", "space_group": "P-62m", "share_of_atoms": 0.375, "formation_energy_eV_per_atom": -0.701, "structure_is_from": "OQMD"}, {"formula": "Zr2BiP", "space_group": "P6_3/mmc", "share_of_atoms": 0.167, "formation_energy_eV_per_atom": -1.121, "structure_is_by_analogy": true}], "energy_above_that_mixture_meV_per_atom": -29}, "structure": {"cell": {"a": 7.083, "c": 12.721}, "sites": [["Zr", "4c", 0, 0, 0], ["Zr", "16l", 0.156, 0.656, 0.1366], ["Bi", "4a", 0, 0, 0.25], ["P", "8h", 0.3565, 0.8565, 0]], "relaxed_in": "r²SCAN", "before_relaxation": {"source": "a guess, made by putting other elements into another crystal's structure, and relaxing or resizing it with learned potentials", "space_group": "I4/mcm", "cell": {"a": 7.092, "c": 12.76}, "sites": [["Zr", "4c", 0, 0, 0], ["Zr", "16l", 0.1558, 0.6558, 0.1351], ["Bi", "4a", 0, 0, 0.25], ["P", "8h", 0.3559, 0.8559, 0]]}}, "notes_on_the_results": {"notes": ["Through its 4 P, Zr1 shares edges with 8 Zr, and corners with 12 Zr (Zr–P–Zr 134 to 137°). Through its 3 P, Zr2 shares a face with 1 Zr, edges with 4 Zr, and corners with 10 Zr (Zr–P–Zr 89 to 144°). That count leaves out Bi.", "The formation energy is relative to ω-Zr (lower in r²SCAN than its usual form), rhombohedral Bi and black P (measured enthalpies usually start from red P or else from white P, which lies higher).", "The relaxed crystal is itself among the listed phases, one built by analogy with a form of Zr₅Ge₂Bi.", "No lower state came from starting with parallel spins."]}, "run_times": {"relaxation_and_ground_state": ["The learned potential PET-MAD, first guess at the structure, which DFT may not use (16 atoms): 15 s on 4 vCPUs (AMD EPYC).", "Our DFT code, r²SCAN single point, 5 runs (16 atoms): from 9 s (5×5×5 k-mesh, light settings) to 38 s (288 k-points) on 4 vCPUs (AMD EPYC), summing to 2.2 min.", "Our DFT code, r²SCAN relaxation (16 atoms, 147 k-points, 7 steps): 13 s on 16 vCPUs (AMD EPYC).", "Our DFT code, r²SCAN single point with band energies (16 atoms, 147 k-points, bands at 90 k-points): 15 s on 16 vCPUs (AMD EPYC).", "Our DFT code, r²SCAN single point with density of states (16 atoms, 75 k-points, 600-point k-mesh for the density of states): 11 s on 16 vCPUs (AMD EPYC).", "Our DFT code, r²SCAN+SOC single point with density of states (16 atoms, 75 k-points, 600-point k-mesh for the density of states): 35 s on 16 vCPUs (AMD EPYC).", "Together these used 30 vCPU-minutes."]}}